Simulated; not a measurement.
{"series": "on several surfaces: BCl₃ binds at X–H and loses Cl as HCl", "what_changes": "the surface", "about": "These values are gathered from the members' own records, and the series may have further members that aren't given here. A pair of members is compared in the methods that have both. The methods disagree on it if two put it in opposite orders, each by more than any stated margin, and it's otherwise too close to tell if one is within that margin. Signs are counted likewise. A percentage is null where the mean size is within the margin. Agreement between methods doesn't show that they're right.", "quantities": [{"quantity": "the barrier from the lowest earlier minimum on the surface to the saddle, in eV"}, {"quantity": "the largest rise on the whole way from the reactants to the products, any desorption included, in eV"}, {"quantity": "the saddle's energy from the gas, in eV"}, {"quantity": "the adsorption energy, in eV", "methods_and_checks": [{"for": ["Ge(100)-(2×1), with one H on each dimer atom", "Si(100)-(2×1), with one H on each dimer atom", "Si₀.₅Ge₀.₅(100)-(2×1), with one H on each dimer atom"], "about": "Plane-wave PAW DFT on slabs in the DFT code, with no zero-point terms. A learned potential proposed the structures, r²SCAN+rVV10 converged them, and any other method is a single point on those. This sort of step hasn't been checked against measurements. Where 17 of our saddles' energies from the gas were set against experiments, mostly for small molecules on silicon and metals, r²SCAN+rVV10 was off by 0.38 eV on average (70% of their mean size), and too low in 16. On the same structures the error was 0.30 eV (55%) in rev-vdW-DF2, 0.28 eV (51%) in RPBE. RPBE has no dispersion term, so can put a state that dispersion binds, as it does a large adsorbed molecule, far too high. The methods' agreement is therefore also counted without it. A value “on a cluster” is a hybrid's on the slab, corrected to the named method on a cluster that is cut from it, and so isn't independent of that hybrid's."}, {"for": ["Ge(100)-(2×1), with one OH and one H on each dimer, and every OH on the same side of the row", "amorphous SiO₂ with 4.1 OH per nm²", "α-cristobalite SiO₂(101) with 4.9 single silanols per nm²", "β-Si₃N₄(0001) with 6.0 NH₂ and 6.0 NH per nm²"], "about": "Plane-wave PAW DFT on slabs in the DFT code, with no zero-point terms. A learned potential proposed the structures, r²SCAN+rVV10 converged them, and any other method is a single point on those. This sort of step missed our check against measurements. Against 4 measured apparent activation energies, of silanes with silica's OH and of water with Al–CH₃, with zero-point terms added, r²SCAN+rVV10 was off by 0.27 eV on average (31% of their mean size), and too low in 2. On the same structures the error was 0.26 eV (30%) in HSE06-D3(BJ), 0.28 eV (33%) in rev-vdW-DF2, 0.48 eV (56%) in RPBE. Of 5 differences over 0.3 eV between those cases, r²SCAN+rVV10 had the right sign in 3, and was off by 0.45 eV (55%) on average. One reference was measured in supercritical CO₂, and one is our slope through two measured rates. No barrier of a metal precursor, or on a nitride, was checked. As a rough test of energies, one molecule's ligand exchanges in r²SCAN+rVV10 released this share of a whole cycle's measured heat, which includes the film's condensation: 72% for Al₂O₃. RPBE has no dispersion term, so can put a state that dispersion binds, as it does a large adsorbed molecule, far too high. The methods' agreement is therefore also counted without it. A value “on a cluster” is a hybrid's on the slab, corrected to the named method on a cluster that is cut from it, and so isn't independent of that hybrid's."}, {"for": ["TiN(111), with a full layer of NH in the places of the next N", "hydroxylated monoclinic ZrO₂(-111), with 4.5 bridging OH per nm²", "hydroxylated wurtzite ZnO(10-10), with 3.0 terminal OH, 3.0 bridging OH and 3.0 H₂O per nm²", "hydroxylated α-Al₂O₃(0001), with 15.3 bridging OH per nm²"], "about": "Plane-wave PAW DFT on slabs in the DFT code, with no zero-point terms. A learned potential proposed the structures, r²SCAN+rVV10 converged them, and any other method is a single point on those. This sort of step missed our check against measurements. Against 4 measured apparent activation energies, of silanes with silica's OH and of water with Al–CH₃, with zero-point terms added, r²SCAN+rVV10 was off by 0.27 eV on average (31% of their mean size), and too low in 2. On the same structures the error was 0.26 eV (30%) in HSE06-D3(BJ), 0.28 eV (33%) in rev-vdW-DF2, 0.48 eV (56%) in RPBE. Of 5 differences over 0.3 eV between those cases, r²SCAN+rVV10 had the right sign in 3, and was off by 0.45 eV (55%) on average. One reference was measured in supercritical CO₂, and one is our slope through two measured rates. No barrier of a metal precursor, or on a nitride, was checked. As a rough test of energies, one molecule's ligand exchanges in r²SCAN+rVV10 released this share of a whole cycle's measured heat, which includes the film's condensation: 72% for Al₂O₃. RPBE has no dispersion term, so can put a state that dispersion binds, as it does a large adsorbed molecule, far too high. The methods' agreement is therefore also counted without it."}], "members": [{"member": "Ge(100)-(2×1), with one H on each dimer atom", "r²SCAN+rVV10": -0.29, "CCSD(T) on a cluster": -0.23, "HSE06-D3(BJ)": -0.42, "rev-vdW-DF2": -0.29, "RPBE": 0.49, "ωB97M-V": -0.24}, {"member": "Ge(100)-(2×1), with one OH and one H on each dimer, and every OH on the same side of the row", "r²SCAN+rVV10": -1.45, "CCSD(T) on a cluster": -1.49, "HSE06-D3(BJ)": -1.51, "rev-vdW-DF2": -1.36, "RPBE": -0.25, "ωB97M-V": -1.57}, {"member": "Si(100)-(2×1), with one H on each dimer atom", "r²SCAN+rVV10": -0.26, "CCSD(T) on a cluster": -0.32, "HSE06-D3(BJ)": -0.36, "rev-vdW-DF2": -0.26, "RPBE": 0.2, "ωB97M-V": -0.33}, {"member": "Si₀.₅Ge₀.₅(100)-(2×1), with one H on each dimer atom", "r²SCAN+rVV10": -0.28, "CCSD(T) on a cluster": -0.34, "HSE06-D3(BJ)": -0.38, "rev-vdW-DF2": -0.27, "RPBE": 0.21, "ωB97M-V": -0.35}, {"member": "TiN(111), with a full layer of NH in the places of the next N", "note": "Its own record lists a doubt. ", "r²SCAN+rVV10": -1.02, "rev-vdW-DF2": -0.94, "RPBE": 0.16}, {"member": "amorphous SiO₂ with 4.1 OH per nm²", "note": "It lies at whichever site of one amorphous patch its own search chose, so a difference from another member can be that of their sites.", "r²SCAN+rVV10": -0.84, "CCSD(T) on a cluster": -0.77, "HSE06-D3(BJ)": -0.87, "rev-vdW-DF2": -0.71, "RPBE": 0.06, "ωB97M-V": -0.8}, {"member": "hydroxylated monoclinic ZrO₂(-111), with 4.5 bridging OH per nm²", "note": "Its own record lists a doubt. In its adsorbed state a bond of the surface's own has already changed.", "r²SCAN+rVV10": -2.67, "HSE06-D3(BJ)": -2.87, "rev-vdW-DF2": -2.3, "RPBE": -0.81, "ωB97M-V": -2.8}, {"member": "hydroxylated wurtzite ZnO(10-10), with 3.0 terminal OH, 3.0 bridging OH and 3.0 H₂O per nm²", "note": "Its own record lists a doubt. In its adsorbed state a bond of the surface's own has already changed. Its largest rise ends at a product far above its lowest.", "r²SCAN+rVV10": -1.92, "HSE06-D3(BJ)": -1.98, "rev-vdW-DF2": -1.63, "RPBE": -0.6, "ωB97M-V": -1.96}, {"member": "hydroxylated α-Al₂O₃(0001), with 15.3 bridging OH per nm²", "note": "Its own record lists a doubt. In its adsorbed state a bond of the surface's own has already changed.", "r²SCAN+rVV10": -1.49, "HSE06-D3(BJ)": -1.65, "rev-vdW-DF2": -1.4, "RPBE": -0.32, "ωB97M-V": -1.53}, {"member": "α-cristobalite SiO₂(101) with 4.9 single silanols per nm²", "note": "Its own record lists a doubt.", "r²SCAN+rVV10": -0.67, "CCSD(T) on a cluster": -0.67, "HSE06-D3(BJ)": -0.74, "rev-vdW-DF2": -0.58, "RPBE": 0.15, "ωB97M-V": -0.71}, {"member": "β-Si₃N₄(0001) with 6.0 NH₂ and 6.0 NH per nm²", "note": "Its own record lists a doubt.", "r²SCAN+rVV10": -1.67, "CCSD(T) on a cluster": -1.73, "HSE06-D3(BJ)": -1.82, "rev-vdW-DF2": -1.53, "RPBE": -0.58, "ωB97M-V": -1.73}], "agreement": {"margin": 0.03, "all methods but CCSD(T) on a cluster and RPBE": {"on_each_member's_sign": {"agree": 11, "disagree": 0}, "on_each_pair's_order": {"agree": 51, "disagree": 3, "too_close_to_tell": 1}}, "all methods": {"on_each_member's_sign": {"agree": 5, "disagree": 6}, "on_each_pair's_order": {"agree": 48, "disagree": 4, "too_close_to_tell": 3}}, "rev-vdW-DF2 against r²SCAN+rVV10": {"on_each_member's_sign": {"agree": 11, "disagree": 0}, "on_each_pair's_order": {"agree": 52, "disagree": 0, "too_close_to_tell": 3}, "mean_difference": 0.117, "mean_absolute_difference_as_percent_of_the_mean_size": 10.3, "mean_absolute_difference_in_changes_between_members_as_percent_of_their_mean_size": 14.0}, "HSE06-D3(BJ) against r²SCAN+rVV10": {"on_each_member's_sign": {"agree": 10, "disagree": 0}, "on_each_pair's_order": {"agree": 42, "disagree": 0, "too_close_to_tell": 3}, "mean_difference": -0.106, "mean_absolute_difference_as_percent_of_the_mean_size": 9.2, "mean_absolute_difference_in_changes_between_members_as_percent_of_their_mean_size": 6.6}, "ωB97M-V against r²SCAN+rVV10": {"on_each_member's_sign": {"agree": 10, "disagree": 0}, "on_each_pair's_order": {"agree": 41, "disagree": 1, "too_close_to_tell": 3}, "mean_difference": -0.048, "mean_absolute_difference_as_percent_of_the_mean_size": 5.7, "mean_absolute_difference_in_changes_between_members_as_percent_of_their_mean_size": 7.0}, "RPBE against r²SCAN+rVV10": {"on_each_member's_sign": {"agree": 5, "disagree": 6}, "on_each_pair's_order": {"agree": 49, "disagree": 1, "too_close_to_tell": 5}, "mean_difference": 1.02, "mean_absolute_difference_as_percent_of_the_mean_size": 89.7, "mean_absolute_difference_in_changes_between_members_as_percent_of_their_mean_size": 50.3}, "CCSD(T) on a cluster against r²SCAN+rVV10": {"on_each_member's_sign": {"agree": 7, "disagree": 0}, "on_each_pair's_order": {"agree": 18, "disagree": 0, "too_close_to_tell": 3}, "mean_difference": -0.0129, "mean_absolute_difference_as_percent_of_the_mean_size": 6.4, "mean_absolute_difference_in_changes_between_members_as_percent_of_their_mean_size": 9.7}}}, {"quantity": "the reaction energy, in eV", "methods_and_checks": [{"for": ["Ge(100)-(2×1), with one H on each dimer atom", "Si(100)-(2×1), with one H on each dimer atom", "Si₀.₅Ge₀.₅(100)-(2×1), with one H on each dimer atom"], "about": "Plane-wave PAW DFT on slabs in the DFT code, with no zero-point terms. A learned potential proposed the structures, r²SCAN+rVV10 converged them, and any other method is a single point on those. This sort of step hasn't been checked against measurements. Where 17 of our saddles' energies from the gas were set against experiments, mostly for small molecules on silicon and metals, r²SCAN+rVV10 was off by 0.38 eV on average (70% of their mean size), and too low in 16. On the same structures the error was 0.30 eV (55%) in rev-vdW-DF2, 0.28 eV (51%) in RPBE. RPBE has no dispersion term, so can put a state that dispersion binds, as it does a large adsorbed molecule, far too high. The methods' agreement is therefore also counted without it. A value “on a cluster” is a hybrid's on the slab, corrected to the named method on a cluster that is cut from it, and so isn't independent of that hybrid's."}, {"for": ["Ge(100)-(2×1), with one OH and one H on each dimer, and every OH on the same side of the row", "amorphous SiO₂ with 4.1 OH per nm²", "α-cristobalite SiO₂(101) with 4.9 single silanols per nm²", "β-Si₃N₄(0001) with 6.0 NH₂ and 6.0 NH per nm²"], "about": "Plane-wave PAW DFT on slabs in the DFT code, with no zero-point terms. A learned potential proposed the structures, r²SCAN+rVV10 converged them, and any other method is a single point on those. This sort of step missed our check against measurements. Against 4 measured apparent activation energies, of silanes with silica's OH and of water with Al–CH₃, with zero-point terms added, r²SCAN+rVV10 was off by 0.27 eV on average (31% of their mean size), and too low in 2. On the same structures the error was 0.26 eV (30%) in HSE06-D3(BJ), 0.28 eV (33%) in rev-vdW-DF2, 0.48 eV (56%) in RPBE. Of 5 differences over 0.3 eV between those cases, r²SCAN+rVV10 had the right sign in 3, and was off by 0.45 eV (55%) on average. One reference was measured in supercritical CO₂, and one is our slope through two measured rates. No barrier of a metal precursor, or on a nitride, was checked. As a rough test of energies, one molecule's ligand exchanges in r²SCAN+rVV10 released this share of a whole cycle's measured heat, which includes the film's condensation: 72% for Al₂O₃. RPBE has no dispersion term, so can put a state that dispersion binds, as it does a large adsorbed molecule, far too high. The methods' agreement is therefore also counted without it. A value “on a cluster” is a hybrid's on the slab, corrected to the named method on a cluster that is cut from it, and so isn't independent of that hybrid's."}, {"for": ["TiN(111), with a full layer of NH in the places of the next N", "hydroxylated monoclinic ZrO₂(-111), with 4.5 bridging OH per nm²", "hydroxylated wurtzite ZnO(10-10), with 3.0 terminal OH, 3.0 bridging OH and 3.0 H₂O per nm²", "hydroxylated α-Al₂O₃(0001), with 15.3 bridging OH per nm²"], "about": "Plane-wave PAW DFT on slabs in the DFT code, with no zero-point terms. A learned potential proposed the structures, r²SCAN+rVV10 converged them, and any other method is a single point on those. This sort of step missed our check against measurements. Against 4 measured apparent activation energies, of silanes with silica's OH and of water with Al–CH₃, with zero-point terms added, r²SCAN+rVV10 was off by 0.27 eV on average (31% of their mean size), and too low in 2. On the same structures the error was 0.26 eV (30%) in HSE06-D3(BJ), 0.28 eV (33%) in rev-vdW-DF2, 0.48 eV (56%) in RPBE. Of 5 differences over 0.3 eV between those cases, r²SCAN+rVV10 had the right sign in 3, and was off by 0.45 eV (55%) on average. One reference was measured in supercritical CO₂, and one is our slope through two measured rates. No barrier of a metal precursor, or on a nitride, was checked. As a rough test of energies, one molecule's ligand exchanges in r²SCAN+rVV10 released this share of a whole cycle's measured heat, which includes the film's condensation: 72% for Al₂O₃. RPBE has no dispersion term, so can put a state that dispersion binds, as it does a large adsorbed molecule, far too high. The methods' agreement is therefore also counted without it."}], "members": [{"member": "Ge(100)-(2×1), with one H on each dimer atom", "r²SCAN+rVV10": 0.51, "CCSD(T) on a cluster": 0.4, "HSE06-D3(BJ)": 0.37, "rev-vdW-DF2": 0.47, "RPBE": 0.74, "ωB97M-V": 0.48}, {"member": "Ge(100)-(2×1), with one OH and one H on each dimer, and every OH on the same side of the row", "r²SCAN+rVV10": -0.78, "CCSD(T) on a cluster": -0.88, "HSE06-D3(BJ)": -0.84, "rev-vdW-DF2": -0.75, "RPBE": -0.26, "ωB97M-V": -0.89}, {"member": "Si(100)-(2×1), with one H on each dimer atom", "r²SCAN+rVV10": 0.59, "CCSD(T) on a cluster": 0.49, "HSE06-D3(BJ)": 0.43, "rev-vdW-DF2": 0.53, "RPBE": 0.83, "ωB97M-V": 0.55}, {"member": "Si₀.₅Ge₀.₅(100)-(2×1), with one H on each dimer atom", "r²SCAN+rVV10": 0.56, "CCSD(T) on a cluster": 0.49, "HSE06-D3(BJ)": 0.41, "rev-vdW-DF2": 0.51, "RPBE": 0.8, "ωB97M-V": 0.55}, {"member": "TiN(111), with a full layer of NH in the places of the next N", "note": "Its own record lists a doubt. ", "r²SCAN+rVV10": -0.81, "rev-vdW-DF2": -0.77, "RPBE": -0.15}, {"member": "amorphous SiO₂ with 4.1 OH per nm²", "note": "It lies at whichever site of one amorphous patch its own search chose, so a difference from another member can be that of their sites.", "r²SCAN+rVV10": -0.67, "HSE06-D3(BJ)": -0.72, "rev-vdW-DF2": -0.63, "RPBE": -0.26, "ωB97M-V": -0.72}, {"member": "hydroxylated monoclinic ZrO₂(-111), with 4.5 bridging OH per nm²", "note": "Its own record lists a doubt.", "r²SCAN+rVV10": -2.38, "HSE06-D3(BJ)": -2.69, "rev-vdW-DF2": -2.12, "RPBE": -1.33, "ωB97M-V": -2.5}, {"member": "hydroxylated wurtzite ZnO(10-10), with 3.0 terminal OH, 3.0 bridging OH and 3.0 H₂O per nm²", "note": "Its own record lists a doubt. In RPBE another of its products lies lower. Its largest rise ends at a product far above its lowest.", "r²SCAN+rVV10": -1.49, "HSE06-D3(BJ)": -1.5, "rev-vdW-DF2": -1.22, "RPBE": -0.23, "ωB97M-V": -1.64}, {"member": "hydroxylated α-Al₂O₃(0001), with 15.3 bridging OH per nm²", "note": "Its own record lists a doubt.", "r²SCAN+rVV10": -0.72, "HSE06-D3(BJ)": -0.8, "rev-vdW-DF2": -0.69, "RPBE": -0.13, "ωB97M-V": -0.79}, {"member": "α-cristobalite SiO₂(101) with 4.9 single silanols per nm²", "note": "Its own record lists a doubt. In RPBE another of its products lies lower.", "r²SCAN+rVV10": -0.67, "HSE06-D3(BJ)": -0.71, "rev-vdW-DF2": -0.62, "RPBE": -0.24, "ωB97M-V": -0.73}, {"member": "β-Si₃N₄(0001) with 6.0 NH₂ and 6.0 NH per nm²", "note": "Its own record lists a doubt.", "r²SCAN+rVV10": -0.76, "CCSD(T) on a cluster": -0.84, "HSE06-D3(BJ)": -0.88, "rev-vdW-DF2": -0.74, "RPBE": -0.34, "ωB97M-V": -0.82}], "agreement": {"margin": 0.03, "all methods but CCSD(T) on a cluster and RPBE": {"on_each_member's_sign": {"agree": 11, "disagree": 0}, "on_each_pair's_order": {"agree": 49, "disagree": 1, "too_close_to_tell": 5}}, "all methods": {"on_each_member's_sign": {"agree": 11, "disagree": 0}, "on_each_pair's_order": {"agree": 38, "disagree": 7, "too_close_to_tell": 10}}, "rev-vdW-DF2 against r²SCAN+rVV10": {"on_each_member's_sign": {"agree": 11, "disagree": 0}, "on_each_pair's_order": {"agree": 50, "disagree": 0, "too_close_to_tell": 5}, "mean_difference": 0.0536, "mean_absolute_difference_as_percent_of_the_mean_size": 9.0, "mean_absolute_difference_in_changes_between_members_as_percent_of_their_mean_size": 11.7}, "HSE06-D3(BJ) against r²SCAN+rVV10": {"on_each_member's_sign": {"agree": 10, "disagree": 0}, "on_each_pair's_order": {"agree": 42, "disagree": 0, "too_close_to_tell": 3}, "mean_difference": -0.112, "mean_absolute_difference_as_percent_of_the_mean_size": 12.3, "mean_absolute_difference_in_changes_between_members_as_percent_of_their_mean_size": 9.0}, "ωB97M-V against r²SCAN+rVV10": {"on_each_member's_sign": {"agree": 10, "disagree": 0}, "on_each_pair's_order": {"agree": 41, "disagree": 0, "too_close_to_tell": 4}, "mean_difference": -0.07, "mean_absolute_difference_as_percent_of_the_mean_size": 7.7, "mean_absolute_difference_in_changes_between_members_as_percent_of_their_mean_size": 4.8}, "RPBE against r²SCAN+rVV10": {"on_each_member's_sign": {"agree": 11, "disagree": 0}, "on_each_pair's_order": {"agree": 39, "disagree": 6, "too_close_to_tell": 10}, "mean_difference": 0.55, "mean_absolute_difference_as_percent_of_the_mean_size": 60.9, "mean_absolute_difference_in_changes_between_members_as_percent_of_their_mean_size": 37.0}, "CCSD(T) on a cluster against r²SCAN+rVV10": {"on_each_member's_sign": {"agree": 5, "disagree": 0}, "on_each_pair's_order": {"agree": 8, "disagree": 0, "too_close_to_tell": 2}, "mean_difference": -0.092, "mean_absolute_difference_as_percent_of_the_mean_size": 14.4, "mean_absolute_difference_in_changes_between_members_as_percent_of_their_mean_size": 2.5}}}]}